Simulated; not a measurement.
{"formula": "CsLu(SeO4)2", "space_group": "P-3", "property": "band gap under pressure", "method": {"name": "r²SCAN, from cells of slightly less and more volume with the shape and atoms relaxed, at 0 K", "program": "dft", "known_error": "In our tests of r²SCAN on nine mostly stiff crystals without moments, the gap's dE/d ln V was on average 1.0 eV from the measured one and its dE/dP 7 meV per GPa, though a soft crystal's error per GPa can be many times that."}, "notes": ["The remaining notes are on the crystal's structure and ground state.", "The gap in r²SCAN is typically 20 to 30% too narrow, by our tests."], "caution": "Some of these results are doubtful; see the notes after them.", "structure": {"cell": {"a": 5.377, "c": 8.954}, "sites": [["Cs", "1a", 0, 0, 0], ["Lu", "1b", 0, 0, 0.5], ["Se", "2d", "1/3", "2/3", 0.2883], ["O", "2d", "1/3", "2/3", 0.1078], ["O", "6g", 0.0752, 0.3561, 0.352]], "relaxed_in": "r²SCAN", "starting_structure": "a guess, made by putting other elements into another crystal's structure, and relaxing or resizing it with learned potentials"}, "values": {"gap_slope_with_pressure_meV_per_GPa": 38.9, "gap_slope_with_log_volume_eV": -0.62, "least_direct_gap_slope_with_log_volume_eV": -0.06, "hydrostatic_bulk_modulus_GPa": 15.9}, "ground_state": {"method": "r²SCAN", "program": "dft", "energy_above_hull_meV_per_atom": 0, "band_gap_eV": 4.88, "magnetic_order": "none"}, "notes_on_the_results": {"notes": ["With 2% less and more volume (steps of 0.02 in ln V), and the shape and atoms relaxed, the pressure changes by +0.34 and −0.30 GPa, which is a bulk modulus of 15.9 GPa. Each 1% of volume changes a by 0.27% and c by 0.45%.", "The r²SCAN gap changes by +12 meV when squeezed and by −13 meV when stretched, so dE/d ln V is −0.62 eV and dE/dP is 38.9 meV per GPa.", "The least direct gap changes by +1 meV when squeezed and by −2 meV when stretched, so its dE/d ln V is −0.06 eV and its dE/dP is 3.6 meV per GPa.", "A slope of under 1 eV in the volume is within the method's error, so even its sign is unsure."]}, "run_times": {"this_property": ["r²SCAN relaxation in a fixed cell, 5 runs (12 atoms, 192 k-points): from 7 s (1 step) to 44 s (5 steps) on 16 vCPUs (Intel Xeon), summing to 1.8 min.", "r²SCAN single point with band energies, 3 runs (12 atoms, 48 k-points): from 14 s to 18 s (both of those: bands at 50 k-points) on 4 vCPUs (Intel Xeon), summing to 48 s.", "Together these used 31 vCPU-minutes."]}}